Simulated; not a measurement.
{"material": "amorphous SiO₂/largely crystalline HfO₂ with an oxide layer of 75% Te and 25% La", "family": "dipole layers between amorphous silica and largely crystalline hafnia", "design": {"dopant": "Te", "codopant": "La", "share": 25}, "added_cations_1e14_per_cm2": {"La": 1.81, "Te": 5.44}, "method": "Learned potentials made this structure. NEP89 quenched the two films, and PET-MAD relaxed them, and then, with every mass set to 25 u, melted the middle of the stack at 5000 K, held it at 3200 K for 4.5 ps, cooled it to 1400 K in 9 ps and then to 100 K, and relaxed it. r²SCAN at 500 eV (PAW, Γ point, dipole correction) then relaxed it for up to 12 steps, towards 0.12 eV/Å. Atoms tagged 0 stayed where the potentials put them, and those tagged 2 moved as one body. The undoped stacks' and crystalline oxides' values were calculated beforehand in the DFT code, with the same PAW files. A threshold shift is the vacuum step of a blank, which is the same stack with a layer of HfO₂, less this stack's.", "check_against_measurements": "This method missed its check: for six elements, differences between mean shifts were 0.32 V off, where 0.25 was allowed and predicting no change gives 0.44. That supports a large change's direction, and not its size. The other quantities are unchecked. No measured shift was compared for Te.", "limits": "There is no silicon channel, gate metal or fixed charge, and the layer was put at the interface by hand. The potentials have no explicit long-range electrostatics. PET-MAD's energies favour large dipoles more than r²SCAN's do, so it probably exaggerates differences between layers. The slab's free faces can set its gap. The melt's height is fixed by an assumed volume for each oxide, which the added thickness mostly repeats.", "note": "This is one small glass. Its step scatters from glass to glass by 0.6 to 1.2 V, depending on the layer, so only the mean of many is a prediction. A state's shares are as the DFT code divides it among the atoms, and another division would give other shares.", "zero_of_the_shifts": "The blank only adds HfO₂ to HfO₂, which should shift nothing, yet its vacuum step lies 0.26 ± 0.05 V from that of the stack with no layer, for an unknown cause. So the zero of these shifts is unsure by about that much, and those from the blank were mostly more negative than the measured ones.", "threshold_shift_of_all_cells_V": {"mean": -0.716, "standard_error": 0.081, "cells": 128, "mean_from_the_stack_with_no_layer": -0.451}, "r2SCAN": {"vacuum_step_hafnia_less_silica_eV": -1.031, "slab_gap_eV": 3.074, "highest_filled_state_shares": {"O": 0.78, "Si": 0.0, "Hf": 0.05, "Te": 0.16, "La": 0.0}, "lowest_empty_state_shares": {"O": 0.41, "Si": 0.05, "Hf": 0.0, "Te": 0.54, "La": 0.0}, "threshold_shift_V": -0.562, "largest_force_left_eV_per_angstrom": 0.477, "dopants": {"La": {"effective_coordination_number": 5.49, "oxygen_bond_angstrom": 2.408, "share_of_its_oxygens_on_Si": 0.08, "share_of_its_oxygens_on_Hf": 0.5}, "Te": {"effective_coordination_number": 3.42, "oxygen_bond_angstrom": 1.925, "share_of_its_oxygens_on_Si": 0.27, "share_of_its_oxygens_on_Hf": 0.5}}, "Si_O_Si_bridges": 44, "oxygens_on_one_Si": 8, "O_O_bonds": 0}, "structure_from_the_learned_potentials": {"cell_angstrom": [10.5, 10.5, 30.0], "elements": "O O O Si O Si O Si O O O Si Si O Si O Si O O Si O O O Si Si O O O Si Si O Si O Si O Si O Si O Si O O Si O Si O O O O Si O O O O O O O O O O Si O Si O Si O O O O O Si O O O O O Hf O Hf Hf Hf Hf O O O O Hf O O Hf O O Hf O O Hf O O Hf O O O Hf O O O O Hf O Hf Hf O O O Hf O Hf O Hf O Hf O O Hf O O O O O O O O O O Hf Hf O Hf O Hf O O Hf O O O Te O La O Te O O Te O O O Te O Te O O O O O Te La", "tags": "00010110010111000001011011011100011010101001101101001010110000110101000111112111221121212222221222112111212122122211121211122221211211212212211211111111111111111111111", "positions_angstrom": [[5.747, 2.725, 7.636], [1.735, 3.892, 5.668], [0.318, 4.396, 7.814], [6.238, 3.14, 9.093], [6.294, 5.914, 7.496], [6.227, 1.668, 11.694], [1.372, 3.97, 10.23], [0.259, 4.372, 6.187], [9.318, 0.576, 5.406], [8.219, 5.919, 12.254], [5.131, 6.697, 5.401], [9.702, 9.781, 10.732], [0.557, 5.047, 9.284], [10.257, 4.173, 12.332], [8.843, 1.992, 6.066], [10.344, 5.91, 5.784], [7.461, 5.685, 8.598], [9.013, 8.357, 6.046], [1.593, 8.544, 7.77], [6.572, 9.198, 11.043], [6.5, 4.325, 5.446], [5.639, 8.984, 9.739], [10.161, 10.116, 12.248], [5.953, 2.95, 6.047], [1.507, 8.036, 9.3], [6.388, 7.885, 11.994], [3.918, 0.04, 8.633], [9.713, 5.416, 10.133], [9.749, 5.635, 11.779], [4.219, 8.954, 8.978], [9.634, 3.344, 5.576], [9.035, 6.769, 6.248], [1.346, 0.962, 8.438], [1.147, 3.522, 11.814], [7.381, 2.032, 12.741], [6.416, 5.857, 5.867], [0.27, 8.736, 10.082], [2.049, 9.017, 6.288], [6.605, 1.964, 10.14], [10.226, 0.905, 8.469], [6.994, 6.407, 9.967], [4.352, 7.884, 7.739], [3.193, 3.701, 6.396], [1.42, 6.422, 9.222], [6.836, 6.373, 11.581], [0.735, 9.336, 5.43], [2.975, 8.441, 9.93], [5.722, 5.295, 12.131], [9.304, 1.963, 7.635], [8.216, 2.173, 14.132], [8.743, 6.346, 7.821], [9.842, 10.011, 7.742], [2.447, 3.966, 12.675], [4.4, 3.028, 5.483], [8.157, 9.282, 10.695], [3.531, 5.275, 6.877], [4.995, 4.007, 9.676], [0.983, 1.909, 11.855], [7.236, 1.981, 5.731], [2.794, 10.474, 6.395], [9.833, 9.723, 6.142], [7.792, 6.409, 5.293], [0.316, 0.92, 12.948], [9.739, 1.691, 13.853], [3.943, 6.858, 6.503], [9.73, 0.731, 9.984], [7.516, 4.09, 8.916], [0.253, 6.745, 12.277], [2.828, 7.73, 5.69], [3.059, 2.506, 7.518], [2.815, 0.906, 7.748], [6.01, 0.049, 11.798], [3.835, 2.553, 19.15], [2.136, 7.845, 21.048], [0.41, 7.798, 19.061], [0.387, 10.31, 19.147], [0.424, 5.475, 24.277], [2.489, 3.44, 17.06], [9.223, 3.857, 19.295], [0.41, 1.174, 20.617], [2.175, 8.139, 23.172], [7.423, 5.476, 24.277], [2.792, 6.141, 16.045], [2.129, 2.615, 21.029], [7.425, 6.728, 22.693], [5.691, 10.406, 17.23], [9.173, 8.139, 23.175], [7.547, 2.375, 19.03], [7.422, 4.004, 22.889], [5.671, 2.888, 23.179], [0.423, 9.254, 22.889], [9.172, 4.328, 24.704], [7.425, 0.223, 24.283], [7.421, 1.477, 22.701], [5.532, 5.315, 20.545], [0.424, 0.222, 24.283], [5.678, 9.576, 24.704], [2.174, 4.326, 24.707], [2.045, 3.75, 19.214], [9.214, 9.506, 17.284], [7.426, 9.257, 22.886], [0.438, 2.499, 19.077], [7.39, 6.437, 20.498], [10.368, 5.3, 15.316], [5.668, 1.52, 24.656], [5.712, 2.657, 17.283], [2.172, 6.768, 24.645], [0.434, 6.432, 20.523], [5.673, 6.771, 24.647], [3.922, 5.475, 24.275], [5.764, 3.725, 19.211], [3.92, 4.002, 22.887], [9.171, 9.574, 24.707], [9.175, 1.518, 24.656], [2.085, 9.092, 19.313], [9.216, 7.82, 21.051], [9.208, 9.062, 19.361], [2.171, 1.516, 24.658], [7.128, 1.279, 17.262], [5.671, 4.33, 24.701], [3.845, 1.217, 20.634], [5.678, 7.843, 21.012], [3.809, 10.365, 18.98], [2.171, 2.885, 23.182], [0.423, 6.727, 22.692], [3.924, 6.728, 22.692], [2.176, 9.573, 24.702], [1.53, 0.422, 13.92], [9.176, 6.769, 24.649], [9.136, 0.03, 20.884], [7.578, 7.766, 19.039], [0.423, 1.475, 22.7], [2.178, 0.055, 20.845], [2.34, 5.322, 20.482], [9.171, 2.888, 23.181], [3.948, 6.611, 20.542], [3.92, 1.476, 22.7], [5.676, 8.139, 23.173], [9.17, 5.33, 20.748], [3.926, 0.223, 24.282], [3.928, 9.255, 22.889], [9.159, 2.604, 21.016], [7.487, 1.174, 20.665], [0.423, 4.002, 22.89], [3.035, 8.504, 13.691], [0.393, 5.009, 18.948], [4.197, 4.314, 11.409], [4.274, 5.012, 18.292], [3.641, 1.073, 16.917], [3.706, 7.8, 18.982], [3.819, 4.688, 16.459], [9.017, 3.49, 17.148], [4.867, 2.585, 12.032], [0.208, 10.062, 16.295], [5.736, 2.589, 20.982], [7.676, 1.299, 15.36], [7.432, 4.912, 18.984], [5.672, 9.295, 19.065], [7.483, 10.382, 18.961], [3.281, 10.269, 13.252], [5.658, 0.06, 20.618], [0.152, 8.592, 15.177], [4.131, 0.491, 14.726], [8.116, 3.762, 14.485], [1.915, 9.668, 17.15], [8.698, 4.888, 15.933], [1.338, 6.899, 14.307]]}, "structure_after_r2SCAN": {"cell_angstrom": [10.5, 10.5, 30.0], "elements": "O O O Si O Si O Si O O O Si Si O Si O Si O O Si O O O Si Si O O O Si Si O Si O Si O Si O Si O Si O O Si O Si O O O O Si O O O O O O O O O O Si O Si O Si O O O O O Si O O O O O Hf O Hf Hf Hf Hf O O O O Hf O O Hf O O Hf O O Hf O O Hf O O O Hf O O O O Hf O Hf Hf O O O Hf O Hf O Hf O Hf O O Hf O O O O O O O O O O Hf Hf O Hf O Hf O O Hf O O O Te O La O Te O O Te O O O Te O Te O O O O O Te La", "tags": "00010110010111000001011011011100011010101001101101001010110000110101000111112111221121212222221222112111212122122211121211122221211211212212211211111111111111111111111", "positions_angstrom": [[5.747, 2.725, 7.636], [1.735, 3.892, 5.668], [0.318, 4.396, 7.814], [6.237, 3.117, 9.112], [6.294, 5.914, 7.496], [6.403, 1.574, 11.662], [1.469, 3.881, 10.113], [0.259, 4.372, 6.187], [9.318, 0.576, 5.406], [8.557, 6.123, 12.28], [5.131, 6.697, 5.401], [9.715, 9.713, 10.702], [0.663, 5.026, 9.268], [10.556, 4.186, 12.332], [8.843, 1.992, 6.066], [10.344, 5.91, 5.784], [7.461, 5.685, 8.598], [9.013, 8.357, 6.046], [1.593, 8.544, 7.77], [6.609, 9.099, 11.044], [6.5, 4.325, 5.446], [5.644, 8.932, 9.752], [10.195, 10.018, 12.216], [5.953, 2.95, 6.047], [1.539, 8.001, 9.289], [6.447, 7.786, 12.0], [3.918, 0.04, 8.633], [9.903, 5.458, 10.194], [10.06, 5.679, 11.834], [4.228, 8.953, 8.984], [9.634, 3.344, 5.576], [9.035, 6.769, 6.248], [1.346, 0.962, 8.438], [1.286, 3.365, 11.665], [7.681, 1.838, 12.577], [6.416, 5.857, 5.867], [0.268, 8.656, 10.048], [2.049, 9.017, 6.288], [6.663, 1.9, 10.087], [10.226, 0.905, 8.469], [7.141, 6.411, 9.989], [4.352, 7.884, 7.739], [3.193, 3.701, 6.396], [1.541, 6.388, 9.153], [7.104, 6.325, 11.618], [0.735, 9.336, 5.43], [2.981, 8.457, 9.932], [6.245, 5.042, 12.119], [9.304, 1.963, 7.635], [8.328, 2.059, 14.052], [8.743, 6.346, 7.821], [9.842, 10.011, 7.742], [2.725, 3.486, 12.388], [4.4, 3.028, 5.483], [8.182, 9.187, 10.658], [3.531, 5.275, 6.877], [4.942, 3.882, 9.778], [0.889, 1.796, 11.725], [7.236, 1.981, 5.731], [2.794, 10.474, 6.395], [9.833, 9.723, 6.142], [7.792, 6.409, 5.293], [0.364, 0.824, 12.902], [9.875, 1.578, 13.916], [3.943, 6.858, 6.503], [9.708, 0.67, 9.965], [7.516, 4.09, 8.916], [0.616, 6.736, 12.352], [2.828, 7.73, 5.69], [3.059, 2.506, 7.518], [2.815, 0.906, 7.748], [6.086, -0.026, 11.778], [3.595, 2.232, 18.905], [1.862, 7.475, 20.808], [0.145, 7.463, 18.795], [0.145, 9.983, 18.801], [0.184, 5.079, 24.041], [2.275, 3.157, 16.846], [9.002, 3.509, 19.066], [0.156, 0.814, 20.371], [1.935, 7.743, 22.936], [7.182, 5.079, 24.041], [2.582, 5.815, 15.813], [1.872, 2.239, 20.788], [7.184, 6.332, 22.457], [5.512, 9.909, 16.984], [8.933, 7.742, 22.939], [7.438, 1.918, 18.708], [7.181, 3.608, 22.653], [5.43, 2.492, 22.943], [0.182, 8.858, 22.653], [8.931, 3.931, 24.468], [7.184, -0.173, 24.047], [7.181, 1.081, 22.465], [5.242, 4.923, 20.191], [0.183, -0.174, 24.047], [5.437, 9.18, 24.468], [1.933, 3.929, 24.47], [1.783, 3.38, 18.978], [8.768, 9.793, 17.098], [7.186, 8.86, 22.65], [0.193, 2.133, 18.824], [7.137, 6.042, 20.231], [10.007, 5.594, 15.246], [5.428, 1.124, 24.419], [5.536, 2.103, 17.06], [1.931, 6.372, 24.408], [0.191, 6.092, 20.288], [5.433, 6.374, 24.411], [3.682, 5.079, 24.039], [5.563, 3.309, 18.857], [3.679, 3.606, 22.651], [8.931, 9.178, 24.471], [8.934, 1.122, 24.419], [1.844, 8.716, 19.053], [8.992, 7.48, 20.816], [8.933, 8.695, 19.133], [1.93, 1.119, 24.422], [7.037, 0.708, 17.034], [5.43, 3.934, 24.465], [3.598, 0.87, 20.394], [5.468, 7.427, 20.778], [3.597, 10.014, 18.714], [1.931, 2.489, 22.946], [0.182, 6.331, 22.456], [3.683, 6.332, 22.456], [1.935, 9.177, 24.466], [1.66, 0.402, 13.811], [8.935, 6.372, 24.413], [8.921, -0.341, 20.618], [7.475, 7.293, 18.741], [0.182, 1.079, 22.464], [1.925, -0.315, 20.556], [2.161, 4.946, 20.201], [8.931, 2.491, 22.945], [3.722, 6.244, 20.344], [3.68, 1.08, 22.464], [5.436, 7.743, 22.937], [8.926, 4.976, 20.523], [3.685, -0.174, 24.046], [3.687, 8.859, 22.652], [8.917, 2.22, 20.787], [7.222, 0.802, 20.436], [0.183, 3.606, 22.654], [3.073, 8.486, 13.767], [0.176, 4.666, 18.778], [4.476, 4.264, 11.608], [4.348, 4.654, 17.75], [3.559, 0.791, 16.662], [3.415, 7.415, 18.762], [3.578, 4.322, 16.073], [9.002, 3.466, 16.934], [5.155, 2.539, 12.152], [0.02, 10.243, 16.408], [5.539, 2.204, 20.69], [7.663, 1.184, 15.214], [7.211, 4.493, 18.757], [5.355, 8.922, 18.819], [7.127, 9.901, 18.875], [3.336, 10.167, 13.106], [5.34, -0.328, 20.42], [-0.17, 9.053, 15.032], [4.269, 0.45, 14.482], [8.201, 3.656, 14.316], [1.683, 9.309, 16.918], [8.456, 4.835, 15.805], [1.13, 7.218, 14.529]]}, "run_times": ["melt and quench of 2 cells with the learned potential PET-MAD, 64 runs (167 atoms): 2,096 to 5,328 s each on 4 vCPUs (AMD EPYC, Intel Xeon).", "r²SCAN relaxation, 128 runs (167 atoms): 142 to 1,165 s each on 16 vCPUs (AMD EPYC, Intel Xeon).", "HSE06 single point, 4 runs (167 atoms): 651 to 1,505 s each on 16 vCPUs (AMD EPYC, Intel Xeon)."]}